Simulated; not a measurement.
{"formula": "La3IrSn", "space_group": "Pnma", "property": "plasma frequency and Fermi velocity", "method": {"name": "r²SCAN", "program": "The DFT code and BoltzTraP2 26.3.1", "known_error": "In our tests on 28 metals, its plasma frequencies missed the measured ones by 13% in the median and were mostly too high, most of all in the magnets Fe and FeSn, at 1.7 and 2.6 times the measured."}, "notes": ["BoltzTraP2 interpolated the bands from 1105 irreducible k-points. The sums over the Fermi surface are at 300 K, without spin–orbit coupling. The plasma frequency is Drude's, unscreened. All electrons are taken to have one mean free path λ, which isn't calculated. Correlations that make electrons heavier are left out."], "structure": {"cell": {"a": 8.599, "b": 4.689, "c": 15.384}, "sites": [["La", "4c", 0.0232, 0.25, 0.1068], ["La", "4c", 0.1464, 0.25, 0.5076], ["La", "4c", 0.3135, 0.25, 0.7877], ["Ir", "4c", 0.1736, 0.25, 0.9419], ["Sn", "4c", 0.4062, 0.25, 0.1747]], "relaxed_in": "r²SCAN", "starting_structure": "a calculated one from the Alexandria database"}, "values": {"plasma_frequency_eV": 1.56, "rms_fermi_velocity_1e5_m_per_s": 2.11, "resistivity_times_mean_free_path_1e-16_ohm_m2": 45.5, "lowest_plasma_frequency_eV": 0.95, "highest_plasma_frequency_eV": 1.8, "resistivity_times_mean_free_path_along_best_axis_1e-16_ohm_m2": 34.3, "resistivity_times_mean_free_path_along_worst_axis_1e-16_ohm_m2": 116}, "ground_state": {"method": "r²SCAN", "program": "dft", "energy_above_hull_meV_per_atom": 0, "magnetic_order": "none"}, "notes_on_the_results": {"notes": ["The plasma frequency is 1.80 eV along a, 1.79 along b and 0.95 along c, with a root mean square of 1.56. On their own k-mesh, these sums have 0.65 states per eV and atom at the Fermi level.", "The resistivity times λ is 34.3 × 10⁻¹⁶ Ω m² along a, 35.5 along b and 116 along c, with a harmonic mean of 45.5."]}, "run_times": {"this_property": ["r²SCAN single point with band energies, 10 runs (20 atoms, 72 k-points): from 15 s (bands at 36 k-points) to 4.9 min (bands at 320 k-points) on 16 vCPUs, summing to 29 min.", "BoltzTraP2, band interpolation and Boltzmann transport, 5 runs (20 atoms, 10 bands): from 2 s (36 irreducible k-points) to 8 s (1,105 irreducible k-points) on 4 vCPUs (AMD EPYC), summing to 17 s.", "Together these used 7.6 vCPU-hours."]}}